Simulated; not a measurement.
{"formula": "ScHfRh", "space_group": "P4/nmm", "property": "orbital make-up of the electronic states", "method": {"name": "r²SCAN, with Löwdin's projections of the states", "program": "our DFT code", "known_error": "In our tests on 61 crystals, our DFT code and VASP agreed within 0.05 eV on a centre and 1 point on a share nine times in ten, but another choice of orbitals often changes a share by 10 to 60% of itself, and typically moves a centre by 0.1 eV, or by 0.3 for an early metal's d and 0.7 for a metal's p."}, "notes": ["Our DFT code projects the states on free atoms' orbitals, made orthogonal by Löwdin's method, and our own script averages over energy, so counts and shares are approximate.", "A shell's centre is the mean energy of the middle 80% of its filled states, over all its element's atoms, and its marks are the means around their 10% and 90% points. Its count includes its share of the bonds, so a formally empty shell has one too.", "Energies are from the Fermi level, and states are counted down to −12 eV, or −17 for Sc 3d and Hf 5d. A shell may have gaps between its marks, so its centre is a mean and needn't be a level. Weight in a distant band can pull a mark far out, and the centre too.", "Densities of states are of both spins, and are converged to about 5%, except beside narrow peaks and in dips. Those at the Fermi level are averaged over about 0.1 eV, so beside a steep edge they take in its tail.", "The rest of the states lies in shells that aren't named, such as most elements' outer s, or in no orbital, as between the atoms. Most metals' empty p shells aren't projected on, so their neighbours' counts and shares take in part of that weight.", "The d shell of Sc is wide enough to take in part of the neighbours' states, so its weight in the filled states and at the Fermi level can be too high.", "These states are calculated without spin–orbit coupling, which would split Hf 5d.", "The remaining notes are on the crystal's structure and ground state.", "r²SCAN can give a metal moments that are too large, or that the real one lacks, and can choose the wrong order."], "values": {"filled_shells": {"Sc 3d": {"electrons_per_atom": 1.8, "centre_eV": -1.73, "lower_mark_eV": -3.8, "upper_mark_eV": -0.3}, "Hf 5d": {"electrons_per_atom": 3.0, "centre_eV": -1.99, "lower_mark_eV": -4.2, "upper_mark_eV": -0.4}, "Rh 4d": {"electrons_per_atom": 8.4, "centre_eV": -3.05, "lower_mark_eV": -4.1, "upper_mark_eV": -1.7}}, "states_at_the_fermi_level_per_eV_per_atom": 0.6, "mean_states_per_eV_per_atom_in_ranges_from_the_fermi_level": {"−1.5 to 0 eV": 0.78, "−0.3 to 0 eV": 0.76, "0 to 0.3 eV": 0.65, "0 to 1.5 eV": 0.81}, "shares_at_the_fermi_level_percent": {"Hf 5d": 31, "Sc 3d": 27, "Rh 4d": 23, "the rest": 19}, "states_at_the_fermi_level_per_eV_per_atom_of_its_element": {"Sc 3d": 0.49, "Hf 5d": 0.56, "Rh 4d": 0.41}}, "structure": {"origin_choice": 2, "cell": {"a": 3.251, "c": 10.724}, "sites": [["Sc", "2c", 0.25, 0.25, 0.1053], ["Hf", "2c", 0.25, 0.25, 0.4053], ["Rh", "2c", 0.25, 0.25, 0.7456]], "relaxed_in": "r²SCAN", "starting_structure": "a calculated one from the Alexandria database"}, "ground_state": {"method": "r²SCAN", "program": "our DFT code", "energy_above_hull_meV_per_atom": 61, "magnetic_order": "ferromagnetic"}, "notes_on_the_results": {"notes": ["Within 1.5 eV of the Fermi level the density of states, per eV and atom and averaged over about 0.1 eV, is highest (1.34) at −0.65 eV. It stays above half of that from −0.93 to −0.12 eV. Within 1.5 eV of the Fermi level it is lowest (0.44) at −1.25 eV."]}, "run_times": {"this_property": ["Our DFT code, r²SCAN single point with density of states (6 atoms, 484 k-points, 2,400-point k-mesh for the density of states, spin-polarised): 38 s on 16 vCPUs (AMD EPYC)."]}}